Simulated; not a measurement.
{"formula": "Rb2NpO4", "space_group": "I4/mmm", "property": "effective masses", "method": {"name": "r²SCAN without spin–orbit coupling or phonons, as the bare bands' conductivity masses, averaged over each edge's carriers at 300 K", "program": "The DFT code and BoltzTraP2 26.3.1"}, "notes": ["A carrier's mass is the harmonic mean over directions.", "The distance to the next band is the least at one k-point, among the states within 0.1 eV of the edge.", "The moments are held in their order, which a real crystal may have lost at 300 K. Another order, even of nearly the same energy, can halve or double a heavy mass.", "Values are capped at 50 mₑ. A heavier mass is only rough, and the interpolation's noise can make it far too light.", "In reality an actinide's 5f bands are much changed by spin–orbit coupling and by correlation, which are left out, so the figures for any edge that is made of them are only a rough guide.", "The remaining notes are on the crystal's structure and ground state.", "A partly filled 5f shell has several states in r²SCAN, and a calculation can end in one that is up to 0.1 eV per atom above the lowest, with another gap and another ranking of the magnetic orders.", "The ground state's moments on neptunium are the spins alone, without the orbital moments that spin–orbit coupling brings. The real moments on neptunium, and their order, may be quite different, or they may vanish.", "r²SCAN puts the filled 5f levels of neptunium too high and the empty ones too low, so the real gap may be much wider than r²SCAN's, as it was by 1.5 to 2 eV in our tests of three dioxides.", "With spin–orbit coupling a gap in r²SCAN is usually too narrow, so it needn't be nearer the real one than the gap without.", "r²SCAN can choose the wrong magnetic order, or give one to a crystal that really has none."], "caution": "Some of these results are doubtful; see the notes after them.", "values": {"electron_mass_mₑ": 2.2, "electron_masses_by_direction_mₑ": {"in the ab plane": 1.5, "along c": "over 50"}, "electron_density_of_states_mass_mₑ": 7.6, "effective_density_of_conduction_states_at_300_K_per_cm3": 5.2e+20, "distance_to_the_next_conduction_band_of_its_spin_eV": 0.0, "hole_mass_mₑ": "over 50", "hole_masses_by_direction_mₑ": {"in the ab plane": "over 50", "along c": "over 50"}, "hole_density_of_states_mass_mₑ": 41, "effective_density_of_valence_states_at_300_K_per_cm3": 6.7e+21, "distance_to_the_next_valence_band_of_its_spin_eV": 0.41}, "structure": {"cell": {"a": 4.333, "c": 13.879}, "sites": [["Rb", "4e", 0, 0, 0.3477], ["Np", "2a", 0, 0, 0], ["O", "4c", 0, 0.5, 0], ["O", "4e", 0, 0, 0.1373]], "relaxed_in": "r²SCAN", "starting_structure": "a calculated one from the Materials Project"}, "ground_state": {"method": "r²SCAN", "program": "dft", "energy_above_hull_meV_per_atom": 0, "magnetic_order": "antiferromagnetic"}, "notes_on_the_results": {"notes": ["Electrons: 1.50 mₑ in the ab plane and 4100 along c, with a harmonic mean of 2.24. Their density-of-states mass, with all bands and valleys, is 7.59 mₑ. Two bands of one spin meet at the edge, to within 5 meV.", "Holes: 3200 mₑ in the ab plane and over 100000 along c, with a harmonic mean of 4800. Their density-of-states mass, with all bands and valleys, is 41.5 mₑ. At the edge's own wavevector, the next band of its spin lies 0.96 eV lower. Among the states within 0.1 eV of the edge, that vertical distance falls to about 0.41 eV.", "The gap of these bands, 1.67 eV, is well under HSE06's, 3.47, so their edges may be other states than the real ones, or have other shapes.", "The magnetic cell is twice as large as the crystal's primitive cell. That folds the bands, so the next band can be the same one, brought from another wavevector."], "on_the_method": {"known_error": "We have no test on magnets or on bands as narrow as its holes', whose masses depend strongly on the functional, and whose real carriers often hop as small polarons."}}, "run_times": {"this_property": ["r²SCAN single point with band energies, 6 runs (14 atoms, 144 k-points, spin-polarised): from 15 s (bands at 2 k-points) to 42 s (bands at 215 k-points) on 16 vCPUs (AMD EPYC), summing to 2.9 min.", "BoltzTraP2, band interpolation and Boltzmann transport (14 atoms, 10 bands, 412 irreducible k-points): 6 s on 4 vCPUs (AMD EPYC).", "Together these used 47 vCPU-minutes."]}}